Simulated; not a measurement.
{"formula": "IrS2", "space_group": "Pnma", "property": "relaxed structure and ground state", "method": {"name": "r²SCAN", "program": "dft", "spin_orbit_shift_from": {"band gap": "r²SCAN+SOC", "formation energy": "r²SCAN+SOC"}, "in_general": "The crystal is relaxed with density functional theory in a plane-wave PAW code, using r²SCAN, a meta-GGA functional, with spin. DFT starts from a learned potential's guess (PET-MAD or PET-OMat) where that lies near the starting structure, and from the starting structure too where the guess goes far. A few collinear magnetic orders are tried wherever a moment survives, and the relaxation keeps the starting symmetry unless such an order lowers it. All this is at 0 K, for perfectly ordered crystals, without zero-point energy, spin–orbit coupling, a Hubbard U or long-range dispersion forces."}, "values": {"volume_Å3_per_atom": 16.83, "density_g_per_cm3": 8.43, "formation_energy_eV_per_atom": -0.52, "cohesive_energy_eV_per_atom": 4.86, "band_gap_eV": 0.63, "least_direct_gap_eV": 0.74, "formation_energy_with_spin_orbit_eV_per_atom": -0.517, "band_gap_with_spin_orbit_eV": 0.63, "magnetic_order": "none"}, "structure": {"cell": {"a": 19.947, "b": 3.58, "c": 5.655}, "sites": [["Ir", "4c", 0.0773, 0.25, 0.0733], ["Ir", "4c", 0.3039, 0.25, 0.0588], ["S", "4c", 0.1236, 0.25, 0.4531], ["S", "4c", 0.2633, 0.25, 0.6793], ["S", "4c", 0.3591, 0.25, 0.4366], ["S", "4c", 0.4914, 0.25, 0.7232]], "relaxed_in": "r²SCAN", "starting_structure": "a measured one from the Crystallography Open Database", "before_relaxation": {"space_group": "Pnma", "cell": {"a": 19.791, "b": 3.567, "c": 5.624}, "sites": [["Ir", "4c", 0.0769, 0.25, 0.076], ["Ir", "4c", 0.3038, 0.25, 0.0599], ["S", "4c", 0.1247, 0.25, 0.4531], ["S", "4c", 0.2631, 0.25, 0.672], ["S", "4c", 0.3585, 0.25, 0.4388], ["S", "4c", 0.4908, 0.25, 0.727]]}}, "measured": ["Measured at an unlisted temperature: a = 19.791 Å, b = 3.567 Å and c = 5.624 Å (Jobic et al., Journal of Solid State Chemistry 89, 315, 1990; COD 1538595). The relaxed volume is 1.7% larger. In the measured cell, the relaxed fractional coordinates put every atom within 0.05 Å of its measured place."], "notes_on_the_results": {"notes": ["Relaxed IrS₂: space group Pnma, 24 atoms in the primitive cell, 16.83 Å³ per atom, 8.43 g/cm³", "Neighbours: Ir1 has 6 S at 2.33 to 2.41 Å [IrS₆ octahedron, angles 81 to 101°]. Ir2 has 6 S at 2.29 to 2.40 Å [IrS₆ octahedron, angles 81 to 100°]. S1 has 3 Ir (1 at 2.34 and 2 at 2.38 Å). S2 has 3 Ir (1 at 2.29 and 2 at 2.34 Å) and 1 S at 2.35 Å. S3 has 3 Ir (2 at 2.33 and 1 at 2.40 Å) and 1 S at 2.35 Å. S4 has 3 Ir (1 at 2.40 and 2 at 2.41 Å). The shortest Ir–Ir distance is 3.58 Å.", "Formation energy: −0.520 eV per atom, from fcc Ir (space group Fm-3m) and orthorhombic S₈ (space group Fddd).", "Cohesive energy: 4.86 eV per atom, from free atoms. The elements' own are Ir 7.12, S 2.95. The calculated values leave out spin–orbit coupling, which lowers the cohesive energy of this crystal by 0.26 eV per atom, to 4.60. That estimate combines the change in its formation energy with those in the elements' own cohesive energies.", "Magnetism: no moments survive from a start with parallel spins.", "Band gap (r²SCAN): 0.63 eV, indirect, from a point near k = (0.08, 0.15, 0.19) to a point near k = (0, 0, 0.1). At their nearest, the two edges' k-points lie 0.29 Å⁻¹ apart. The least direct gap is 0.74 eV, at a point near k = (0, 0, 0.09). Here k is in the reciprocal axes of the conventional cell.", "Band gap in r²SCAN, with spin–orbit coupling: 0.63 eV, against 0.63 eV without it. With it the least direct gap is 0.73 eV.", "In r²SCAN the coupling raises the formation energy by 0.003 eV per atom, to −0.517."]}, "run_times": {"this_calculation": ["r²SCAN single point, 2 runs (24 atoms): 25 s (30 k-points) and 72 s (24 k-points, spin-polarised) on 4 vCPUs (Intel Xeon).", "r²SCAN single point, 2 runs (24 atoms): 11 s (128 k-points) and 16 s (96 k-points) on 16 vCPUs.", "r²SCAN relaxation (24 atoms, 48 k-points, 10 steps): 75 s on 16 vCPUs (AMD EPYC).", "r²SCAN single point with band energies, 3 runs (24 atoms, 56 k-points): from 9 s (bands at 26 k-points) to 46 s (bands at 83 k-points) on 16 vCPUs, summing to 70 s.", "r²SCAN+SOC single point with band energies (24 atoms, 30 k-points, bands at 14 k-points): 71 s on 16 vCPUs (AMD EPYC).", "Together these used 71 vCPU-minutes."]}}